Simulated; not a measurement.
{"material": "AlN with Ca on 12.5% of the cation sites and compensating vacancies on 4.17% of the N sites, stress-free", "wanted": "its permittivity, stiffness and piezoelectric constants", "series": ["AlN with 6 X on cation sites and 2 anion vacancies, in a cell of 48 formula units, stress-free: the element X changes", "AlN with 3n Ca on cation sites and n anion vacancies, in a cell of 48 formula units, stress-free: the number n changes", "Wurtzites with 6 Ca on cation sites and 2 anion vacancies, in a cell of 48 formula units, stress-free: the host changes"], "method": "Plane-wave PAW DFT in our DFT code, at 0 K, in a neutral periodic cell of 48 formula units, Al42Ca6N46, with a smooth cutoff centred at 570 eV (510 in HSE06). Structures were searched with the learned potential PET-MAD, and relaxed on the forces of r²SCAN+rVV10. The cations are in one fixed quasi-random arrangement. Vacancies and guest anions are on the lowest sites that a search of the stress-free phase found. The cell's a and c are relaxed, and it keeps its hexagonal shape. Values in r²SCAN, PBEsol, LDA and HSE06 are each relaxed again in that functional, on its own lattice. Gaps are between the last filled and the first empty level on four k-points that include Γ, after a search for lower electronic states. Optical permittivities and Born charges are by perturbation theory, on k-points that our DFT code refines. The ions' harmonic response, the stiffness and the Berry phases are by finite differences on the k-point (¼, ¼, ¼), and in HSE06 on those four points.", "definitions": "Permittivities are relative and at fixed strain, stiffnesses are at fixed field, and piezoelectric constants are the proper ones. All are those of one domain, with no part from moving walls, hopping defects or a change of phase. Axis 3 is c, from a cation to the anion that it bonds along c, and the tensors are averaged about it. d33f = e33/C33 and e31f = e31 − e33·C13/C33 are a clamped film's, kt² = e33²/(e33² + ε₀·ε33·C33), and the sound speed is the longitudinal one at open circuit. The effective polar frequency is that at which one vibration with all the Born charges' strength would give the ions' part of the permittivity. The shifts are means along axis 3, for a field or a strain along it, and linearity is tested only there. Coordinations are Hoppe's effective ones.", "known_errors": ["Mean errors of r²SCAN+rVV10 against measurements at room temperature, with marks that were set beforehand: undoped wurtzites' stiffness, 5% on 15 values (mark 10%); undoped wurtzites' piezoelectric constants, 17% on 6 values (mark 20%); undoped wurtzites' static permittivity, 8% on 5 values (mark 15%); AlScN's stiffness, 5% on 14 values (mark 10%) and 8% on 6 changes with doping (mark 50%); AlScN's piezoelectric constants e, 10% on 11 values (mark 20%) and 22% on 2 changes with doping (mark 50%); AlScN's piezoelectric constants d, 13% on 7 values (mark 30%); d33 in wurtzite alloys other than AlScN, 57% on 4 values (mark 30%), which misses; their gain in d33, 37% on 6 changes with doping (mark 50%); AlN alloys' coupling, 36% on 7 values (mark 30%) and 65% on 2 changes with doping (mark 50%), which misses; AlN alloys' sound speed, 6% on 5 values (mark 7%) and 20% on 3 changes with doping (mark 50%); AlN alloys' static permittivity, 19% on 8 values (mark 20%); wurtzites' optical permittivity, 12% on 11 values (mark 10%) and 37% on 5 changes with doping (mark 50%), which misses.", "For AlN and its alloys alone, the sizes were off by these amounts: static permittivity −35 to +15% (9 values); constants e −13 to +24% (14 values); constants d −22 to +28% (9 values); coupling −4 to +94% (7 values); stiffness −16 to +14% (19 values); optical permittivity −6 to −3% (3 values).", "Most alloys' measured values are films' or resonators', and laboratories differ by up to about half, so that error may not all be the method's. Strained films, GaN's piezoelectric constants and hosts other than AlN, GaN and ZnO weren't checked against measurements.", "Against denser k-meshes, in three alloys, the semilocal permittivities, stiffnesses and e33 moved by 0.2% at most, and the shears' e by under 2%.", "In 8 polar cells VASP, along our DFT code's patterns of shifts, differed on average by 12.6% in the ions' part of ε33, 1.2% in e33 and 0.3% in C33.", "In 12 nitride alloys, the standard deviation between two or three quasi-random arrangements was 0 to 8% in e33, 1 to 12% in d33f and 0 to 5% in ε33."], "phases": {"wurtzite": {"static_permittivity_33": {"r²SCAN+rVV10": 11.29, "r²SCAN": 11.38, "PBEsol": 12.15, "LDA": 11.84, "HSE06": 11.02}, "static_permittivity_11": {"r²SCAN+rVV10": 9.28, "r²SCAN": 9.28, "PBEsol": 9.99, "LDA": 9.78, "HSE06": 9.11}, "optical_permittivity_33": {"r²SCAN+rVV10": 4.83, "r²SCAN": 4.8, "PBEsol": 5.38, "LDA": 5.28, "HSE06": 4.59}, "optical_permittivity_11": {"r²SCAN+rVV10": 4.64, "r²SCAN": 4.61, "PBEsol": 5.15, "LDA": 5.07, "HSE06": 4.41}, "e33_C_per_m2": {"r²SCAN+rVV10": 1.69, "r²SCAN": 1.66, "PBEsol": 1.78, "LDA": 1.84, "HSE06": 1.68}, "e31_C_per_m2": {"r²SCAN+rVV10": -0.64, "r²SCAN": -0.61, "PBEsol": -0.66, "LDA": -0.69, "HSE06": -0.62}, "e15_C_per_m2": {"r²SCAN+rVV10": -0.41, "r²SCAN": -0.4, "PBEsol": -0.44, "LDA": -0.45, "HSE06": -0.42}, "d33_pm_per_V": {"r²SCAN+rVV10": 8.7, "r²SCAN": 8.5, "PBEsol": 10.4, "LDA": 10.4, "HSE06": 8.7}, "d31_pm_per_V": {"r²SCAN+rVV10": -3.7, "r²SCAN": -3.5, "PBEsol": -4.4, "LDA": -4.4, "HSE06": -3.7}, "d15_pm_per_V": {"r²SCAN+rVV10": -4.2, "r²SCAN": -4.1, "PBEsol": -4.9, "LDA": -4.9, "HSE06": -4.2}, "d33f_pm_per_V": {"r²SCAN+rVV10": 6.02, "r²SCAN": 5.94, "PBEsol": 6.94, "LDA": 6.9, "HSE06": 6.02}, "e31f_C_per_m2": {"r²SCAN+rVV10": -1.26, "r²SCAN": -1.21, "PBEsol": -1.36, "LDA": -1.43, "HSE06": -1.24}, "thickness_coupling_kt2_percent": {"r²SCAN+rVV10": 9.3, "r²SCAN": 8.9, "PBEsol": 10.3, "LDA": 10.8, "HSE06": 9.4}, "C33_GPa": {"r²SCAN+rVV10": 281, "r²SCAN": 280, "PBEsol": 256, "LDA": 267, "HSE06": 279}, "C11_GPa": {"r²SCAN+rVV10": 297, "r²SCAN": 295, "PBEsol": 275, "LDA": 289, "HSE06": 295}, "C12_GPa": {"r²SCAN+rVV10": 121, "r²SCAN": 118, "PBEsol": 116, "LDA": 123, "HSE06": 119}, "C13_GPa": {"r²SCAN+rVV10": 103, "r²SCAN": 100, "PBEsol": 101, "LDA": 107, "HSE06": 103}, "C44_GPa": {"r²SCAN+rVV10": 97, "r²SCAN": 98, "PBEsol": 89, "LDA": 93, "HSE06": 98}, "sound_speed_along_c_km_per_s": {"r²SCAN+rVV10": 9.85, "r²SCAN": 9.84, "PBEsol": 9.49, "LDA": 9.6, "HSE06": 9.84}, "gap_eV": {"r²SCAN+rVV10": 0.9, "r²SCAN": 0.95, "PBEsol": 0.68, "LDA": 0.65, "HSE06": 1.76}, "lattice_constants_A": {"r²SCAN+rVV10": [3.178, 5.01], "r²SCAN": [3.182, 5.018], "PBEsol": [3.186, 5.016], "LDA": [3.16, 4.972], "HSE06": [3.18, 5.009]}, "what_explains_them_in_r²SCAN+rVV10": {"c_over_a": 1.577, "mean_u": 0.3938, "least_and_most_buckling_of_a_column_A": [-0.01, 0.73], "volume_per_cation_site_A3": 21.91, "density_g_per_cm3": 3.187, "by_element": {"Al": {"coordination": 3.9, "bond_A": 1.895, "bader_charge_e": 2.49, "born_charge_11_33_e": [2.52, 2.67], "shift_against_N_pm_per_MV_per_cm": 0.26, "shift_against_N_pm_per_percent_of_strain": 0.91}, "Ca": {"coordination": 3.4, "bond_A": 2.259, "bader_charge_e": 1.41, "born_charge_11_33_e": [2.28, 2.41], "shift_against_N_pm_per_MV_per_cm": 0.55, "shift_against_N_pm_per_percent_of_strain": 2.2}, "N": {"coordination": 3.7, "bond_A": 1.904, "bader_charge_e": -2.46, "born_charge_11_33_e": [-2.6, -2.75]}}, "largest_shear_stress_that_the_held_shape_leaves_GPa": 1.1, "vacancies'_and_guest_anions'_sites": [{"what": "anion vacancy", "bonded_sites": ["Al", "Ca", "Ca", "Ca"], "nearest_dopant_A": 1.9, "nearest_vacancy_A": 5.9}, {"what": "anion vacancy", "bonded_sites": ["Al", "Al", "Ca", "Ca"], "nearest_dopant_A": 1.9, "nearest_vacancy_A": 5.9}], "effective_polar_frequency_11_33_per_cm": [578, 518], "ions'_part_of_the_permittivity_33": {"linear": 6.46, "between fields of ±1 MV/cm": 6.45}, "with_the_ions_clamped": {"e33_C_per_m2": -0.34, "C33_GPa": 406}, "ions'_part_of_e33_C_per_m2": {"linear": 2.03, "between strains of ±0.5%": 2.03}}}}, "changes": {"from": "AlN, stress-free", "the wurtzite phase's static permittivity along c": {"r²SCAN+rVV10": 2.14, "r²SCAN": 2.21, "PBEsol": 2.36, "LDA": 2.31, "HSE06": 1.87, "methods_agree_on_the_sign": "yes"}, "the wurtzite phase's e33, in C/m²": {"r²SCAN+rVV10": 0.18, "r²SCAN": 0.2, "PBEsol": 0.19, "LDA": 0.2, "HSE06": 0.15, "methods_agree_on_the_sign": "yes"}, "the wurtzite phase's d33 with its plane clamped, in pm/V": {"r²SCAN+rVV10": 2.1, "r²SCAN": 2.13, "PBEsol": 2.46, "LDA": 2.47, "HSE06": 2.0, "methods_agree_on_the_sign": "yes"}, "the wurtzite phase's thickness coupling kt², in %": {"r²SCAN+rVV10": 2.5, "r²SCAN": 2.5, "PBEsol": 2.7, "LDA": 2.9, "HSE06": 2.3, "methods_agree_on_the_sign": "yes"}, "the wurtzite phase's C33, in GPa": {"r²SCAN+rVV10": -103, "r²SCAN": -104, "PBEsol": -98, "LDA": -104, "HSE06": -102, "methods_agree_on_the_sign": "yes"}}, "r²SCAN+rVV10_structure_of_the_wurtzite_phase": {"cell_A": [[9.533, 0.0, 0.0], [0.0, 11.008, 0.0], [0.0, 0.0, 10.02]], "fractional_positions": {"Al": "0.0038 0.0021 0.0027; 0.1743 0.2487 0.0039; 0.0002 0.1637 0.2488; 0.1485 0.4166 0.2493; 0.9991 0.9977 0.5000; 0.1602 0.2563 0.4958; 0.0024 0.1606 0.7536; 0.1201 0.3952 0.7747; 0.9993 0.5106 0.0009; 0.1709 0.7519 0.0049; 0.0050 0.6726 0.2510; 0.1633 0.9182 0.2477; 0.9995 0.5073 0.5122; 0.1571 0.7589 0.4992; 0.0000 0.6784 0.7553; 0.1663 0.9203 0.7564; 0.3376 0.0019 0.0009; 0.5128 0.2398 0.0123; 0.3299 0.1705 0.2506; 0.4855 0.3948 0.2242; 0.5196 0.2512 0.4860; 0.3391 0.1607 0.7499; 0.3332 0.5118 0.0287; 0.4967 0.7547 0.0018; 0.3297 0.6826 0.2620; 0.5058 0.9176 0.2478; 0.5123 0.7584 0.5035; 0.5047 0.9229 0.7561; 0.6735 0.9999 0.0006; 0.8398 0.2500 0.9970; 0.6764 0.1550 0.2502; 0.6757 0.9962 0.5014; 0.8394 0.2418 0.5141; 0.6691 0.1636 0.7493; 0.8329 0.4148 0.7219; 0.6770 0.5044 0.9307; 0.8425 0.7586 0.0035; 0.8394 0.9169 0.2524; 0.6691 0.5048 0.5213; 0.8353 0.7517 0.5038; 0.6705 0.6841 0.7513; 0.8377 0.9206 0.7503", "Ca": "0.3373 0.0084 0.4910; 0.4514 0.4012 0.7839; 0.3432 0.4814 0.4561; 0.3281 0.6592 0.7253; 0.8216 0.4118 0.2795; 0.6632 0.6498 0.2359", "N": "0.0021 0.0030 0.1897; 0.1648 0.2525 0.1890; 0.0011 0.1647 0.4428; 0.1276 0.4103 0.4328; 0.0030 0.0035 0.6924; 0.1718 0.2537 0.6923; 0.0104 0.1697 0.9406; 0.1821 0.4197 0.9447; 0.0056 0.5124 0.1832; 0.1681 0.7530 0.1938; 0.9969 0.6649 0.4429; 0.1444 0.9119 0.4302; 0.0123 0.5104 0.7015; 0.1453 0.7670 0.6862; 0.0042 0.6728 0.9421; 0.1694 0.9186 0.9487; 0.3327 0.0053 0.1977; 0.5051 0.2313 0.1944; 0.3372 0.2135 0.4313; 0.5626 0.4135 0.3965; 0.3337 0.9993 0.7173; 0.5042 0.2364 0.6767; 0.3433 0.1765 0.9417; 0.5175 0.4237 0.0118; 0.3272 0.4998 0.2168; 0.4815 0.7598 0.1867; 0.3347 0.6864 0.4552; 0.5295 0.9107 0.4309; 0.5177 0.7669 0.6922; 0.3355 0.6632 0.9546; 0.5055 0.9208 0.9469; 0.6730 0.9954 0.1882; 0.8351 0.2334 0.1830; 0.6804 0.1620 0.4405; 0.8331 0.4161 0.5137; 0.6726 0.0019 0.6933; 0.8392 0.2425 0.7022; 0.6715 0.1680 0.9393; 0.8453 0.4169 0.9328; 0.8526 0.7600 0.1882; 0.6726 0.6623 0.4662; 0.8374 0.9158 0.4442; 0.6564 0.5075 0.7270; 0.8372 0.7552 0.6962; 0.6725 0.6735 0.9507; 0.8393 0.9220 0.9397"}}, "run_times": ["one phase's search with PET-MAD, and its r²SCAN+rVV10 relaxations in our DFT code, 2 runs (94 atoms): 627 to 2,292 s each on 8 vCPUs (Intel Xeon).", "r²SCAN+rVV10 relaxations and responses to fields and strains, for 1 phase, in our DFT code (94 atoms): 711 s on 16 vCPUs (Intel Xeon).", "the phases relaxed again in r²SCAN, in our DFT code, with steps from PET-MAD (94 atoms): 44 s on 8 vCPUs (Intel Xeon).", "r²SCAN relaxations and responses to fields and strains, for 1 phase, in our DFT code (94 atoms): 732 s on 16 vCPUs (Intel Xeon).", "the phases relaxed again in PBEsol, in our DFT code, with steps from PET-MAD (94 atoms): 36 s on 8 vCPUs (Intel Xeon).", "PBEsol relaxations and responses to fields and strains, for 1 phase, in our DFT code (94 atoms): 645 s on 16 vCPUs (AMD EPYC).", "the phases relaxed again in LDA, in our DFT code, with steps from PET-MAD (94 atoms): 40 s on 8 vCPUs (Intel Xeon).", "LDA relaxations and responses to fields and strains, for 1 phase, in our DFT code (94 atoms): 289 s on 16 vCPUs (AMD EPYC).", "HSE06 relaxations and responses to fields and strains, for 1 phase, in our DFT code (94 atoms): 7,586 s on 16 vCPUs (AMD EPYC 9755)."]}